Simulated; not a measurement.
{"formula": "MgCd4O5", "space_group": "I4/m", "property": "band gap under pressure", "method": {"name": "r²SCAN, from cells of slightly less and more volume with the shape and atoms relaxed, at 0 K", "program": "dft", "known_error": "In our tests of r²SCAN on nine mostly stiff crystals without moments, the gap's dE/d ln V was on average 1.0 eV from the measured one and its dE/dP 7 meV per GPa, though a soft crystal's error per GPa can be many times that."}, "notes": ["The remaining notes are on the crystal's structure and ground state.", "The gap of an oxide of Zn, Cd, In or tetravalent Sn in r²SCAN is often half the real one."], "structure": {"cell": {"a": 7.316, "c": 4.623}, "sites": [["Mg", "2a", 0, 0, 0], ["Cd", "8h", 0.2016, 0.4023, 0], ["O", "2b", 0, 0, 0.5], ["O", "8h", 0.0878, 0.7193, 0]], "relaxed_in": "r²SCAN", "starting_structure": "a calculated one from the Alexandria database"}, "values": {"gap_slope_with_pressure_meV_per_GPa": 17.7, "gap_slope_with_log_volume_eV": -2.64, "least_direct_gap_slope_with_log_volume_eV": -4.0, "hydrostatic_bulk_modulus_GPa": 149}, "ground_state": {"method": "r²SCAN", "program": "dft", "energy_above_hull_meV_per_atom": 45, "band_gap_eV": 0.54, "magnetic_order": "none"}, "notes_on_the_results": {"notes": ["With 2% less and more volume (steps of 0.02 in ln V), and the shape and atoms relaxed, the pressure changes by +3.12 and −2.85 GPa, which is a bulk modulus of 149 GPa. Each 1% of volume changes a by 0.34% and c by 0.31%.", "The r²SCAN gap changes by +53 meV when squeezed and by −52 meV when stretched, so dE/d ln V is −2.64 eV and dE/dP is 17.7 meV per GPa.", "The least direct gap changes by +80 meV when squeezed and by −79 meV when stretched, so its dE/d ln V is −4.00 eV and its dE/dP is 26.8 meV per GPa."]}, "run_times": {"this_property": ["r²SCAN relaxation in a fixed cell, 5 runs (10 atoms, 320 k-points): from 7 s (2 steps) to 9 s (3 steps) on 16 vCPUs (AMD EPYC), summing to 41 s.", "r²SCAN single point with band energies, 3 runs (10 atoms, 180 k-points, bands at 40 k-points): 14 to 15 s each on 4 vCPUs (AMD EPYC), summing to 44 s.", "Together these used 14 vCPU-minutes."]}}